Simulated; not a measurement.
{"formula": "Ca3IrAg2", "space_group": "Cmmm", "property": "optical response and colour of a metal", "method": {"name": "r²SCAN", "program": "dft", "known_error": "In our tests on 21 metals, its reflectance near 633 nm missed the measured one by 4 percentage points in the median, but by 19 to 28 in copper, TiN and AuAl₂, and in an earlier test by 38 in VN."}, "notes": ["The spectrum is that of independent particles, without local fields or spin–orbit coupling. The free electrons' damping isn't calculated, but taken as 0.1 eV. The transitions between bands are smeared by 0.1 eV, and their lifetimes, which would smooth peaks and dips, are left out.", "A reflectance is a flat surface's at normal incidence, and the colour is that of its mirror reflection in daylight. They and ε are means over polarisations. The film is free-standing and has that mean ε, and the sunlight is AM1.5G. The sphere is far smaller than the wavelength, and a value for a range is a mean over photon energy.", "r²SCAN puts the filled d bands of Ag too high, so any transitions from them begin too low, in a true metal by some tenths of an eV.", "The lowest plasmon is taken as the first energy at which ε₁ rises through zero with an ε₂ under 2, or under 5 if that zero is sharp. The strongest peak of energy loss can lie far higher. Over 8 eV ε₁ often grazes zero, so the plasmon can be many eV wide, and another zero could have counted. Its energy hasn't been tested against measurement."], "structure": {"cell": {"a": 5.013, "b": 15.035, "c": 7.301}, "sites": [["Ca", "4k", 0, 0, 0.2329], ["Ca", "8n", 0, 0.3263, 0.2251], ["Ir", "4i", 0, 0.1609, 0], ["Ag", "2b", 0.5, 0, 0], ["Ag", "2c", 0.5, 0, 0.5], ["Ag", "4j", 0, 0.1635, 0.5]], "relaxed_in": "r²SCAN", "starting_structure": "a calculated one from the Alexandria database"}, "values": {"unscreened_plasma_energy_of_free_electrons_eV": 3.99, "least_unscreened_plasma_energy_over_polarisations_eV": 3.88, "polarisation_of_plasmon_and_onset": "none, as they are those of the mean ε", "lowest_plasmon_eV": 10.82, "interband_onset_eV": null, "reflectance_percent": {"450 nm": 54, "550 nm": 64, "633 nm": 68, "650 nm": 68}, "permittivity_at_633_nm": {"ε1": -10, "ε2": 11}, "interband_ε2": {"0.5 eV": 65, "0.75 eV": 52, "1 eV": 41, "1.25 eV": 26, "1.5 eV": 20, "2 eV": 11, "3 eV": 5.4, "5 eV": 4.6}, "plasmonic_quality_−ε1/ε2_at_633_nm": 0.93, "colour_CIELAB": {"L*": 84, "a*": -1, "b*": 9, "C*": 9}, "sunlight_absorbed_by_an_opaque_piece_percent": 33, "daylight_through_a_10_nm_film_percent": 39, "width_of_hyperbolic_range_eV": 0.0, "absorption_of_a_small_sphere_in_water_um2_per_um3": {"400 to 700 nm": 34, "700 to 1350 nm": 4.7}, "mean_interband_ε2_from_800_to_2500_nm": 39}, "ground_state": {"method": "r²SCAN", "program": "dft", "energy_above_hull_meV_per_atom": 69, "magnetic_order": "none"}, "notes_on_the_results": {"notes": ["The free electrons' plasma energy is 3.99 eV (4.0 along a, 3.9 along b and 4.1 along c). The mean ε₁ first rises through zero at 4.34 eV, but with an ε₂ of 3.4 that is too damped to count as a plasmon. With such a loss a zero counts only if its width is under a fifth of its energy, and this one's width is 1.71 eV. The lowest zero that is sharp, or has little loss, is the plasmon at 10.82 eV.", "Up to 8 eV, the mean ε₂ of the transitions between bands has a local peak of 5.8 at 5.3 eV. It is already over 1 at 0.3 eV, the lowest energy that is looked at, so no onset is given. A clear window, in which it stays under 1 just above the plasmon, is looked for only where the plasmon lies under 5 eV.", "At 633 nm, depending on the polarisation, it reflects 70% along a, 67% along b and 66% along c, a contrast of 4 points.", "Between 0.5 and 5 eV, a small sphere of it in water absorbs with its most prominent peak at 3.68 eV, where its cross-section for each volume is 77 μm² per μm³ and ε is −1.6 + 4.0i for the polarisation that absorbs most. The sphere's plasmon needs ε₁ near −3.5 and a small ε₂.", "From 4.25 eV to 4.37 eV, ε₁ is negative for one polarisation and positive for another. But to count as hyperbolic it has to be larger in size than ε₂ in both, and no such range is 0.05 eV wide. Within that stretch it comes nearest at 4.33 eV, where ε is −0.06 + 3.5i along a, −0.25 + 3.4i along b and 0.20 + 3.3i along c."]}, "run_times": {"this_property": ["r²SCAN single point with independent-particle optics (12 atoms, 216 k-points, 108-point k-mesh for the optics, 205 bands, k·p interpolation between the k-points): 2.3 min on 4 vCPUs (Intel Xeon)."]}}